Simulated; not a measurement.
{"formula": "AgNbS3", "space_group": "Cmcm", "property": "plasma frequency and Fermi velocity", "method": {"name": "r²SCAN", "program": "The DFT code and BoltzTraP2 26.3.1", "known_error": "In our tests on 28 metals, its plasma frequencies missed the measured ones by 13% in the median and were mostly too high, most of all in the magnets Fe and FeSn, at 1.7 and 2.6 times the measured."}, "notes": ["BoltzTraP2 interpolated the bands from 490 irreducible k-points. The sums over the Fermi surface are at 300 K, without spin–orbit coupling. The plasma frequency is Drude's, unscreened. All electrons are taken to have one mean free path λ, which isn't calculated. Correlations that make electrons heavier are left out.", "The remaining notes are on the crystal's structure and ground state.", "r²SCAN puts Cu's and Ag's filled d levels too high, so such a compound's gap is typically 0.6 to 1.1 eV too narrow, and can close."], "caution": "Some of these results are doubtful; see the notes after them.", "values": {"plasma_frequency_eV": 0.41, "rms_fermi_velocity_1e5_m_per_s": 2.26, "resistivity_times_mean_free_path_1e-16_ohm_m2": 701, "lowest_plasma_frequency_eV": 0.29, "highest_plasma_frequency_eV": 0.57, "resistivity_times_mean_free_path_along_best_axis_1e-16_ohm_m2": 393, "resistivity_times_mean_free_path_along_worst_axis_1e-16_ohm_m2": null}, "structure": {"cell": {"a": 3.393, "b": 14.121, "c": 7.798}, "sites": [["Ag", "4a", 0, 0, 0], ["Nb", "4c", 0, 0.2629, 0.25], ["S", "4c", 0, 0.8977, 0.25], ["S", "8f", 0, 0.3269, 0.5703]], "relaxed_in": "r²SCAN", "starting_structure": "a calculated one from the Open Quantum Materials Database"}, "ground_state": {"method": "r²SCAN", "program": "dft", "energy_above_hull_meV_per_atom": 2, "magnetic_order": "none"}, "notes_on_the_results": {"notes": ["The plasma frequency is 0.57 eV along c, 0.30 along b and 0.29 along a, with a root mean square of 0.41. On their own k-mesh, these sums have 0.023 states per eV and atom at the Fermi level.", "The resistivity times λ is 393 × 10⁻¹⁶ Ω m² along c, 1100 along a and 1200 along b, with a harmonic mean of 701. A product of over 999 isn't given as a value, since it is only rough, and the k-mesh's noise can make it far too low.", "In this method it has few carriers, whose number rests on a slight overlap of the bands, so these figures are only rough."]}, "run_times": {"this_property": ["r²SCAN single point with band energies, 5 runs (10 atoms, 270 k-points): from 10 s (bands at 192 k-points) to 17 s (bands at 490 k-points) on 16 vCPUs (AMD EPYC), summing to 65 s.", "BoltzTraP2, band interpolation and Boltzmann transport, 3 runs (10 atoms, 4 bands): from 2 s (96 irreducible k-points) to 3 s (490 irreducible k-points) on 4 vCPUs (AMD EPYC), summing to 7 s.", "Together these used 18 vCPU-minutes."]}}